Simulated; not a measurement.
{"formula": "Na8Ga2O7", "space_group": "P2_1/c", "property": "point defect", "of": {"defect": "Si on Ga's site", "site": ["Ga", "4e", 0.4068, 0.2026, 0.226]}, "method": {"name": "DD-RSH-CAM supercell at one k-point, with the atoms held where r²SCAN left them after a search in PBEsol, and corrected for its size", "program": "VASP 6.6.1, with our DFT code for the band gap and the permittivities, and pydefect 0.10.1 for the correction", "known_error": "Seventeen donors' levels were 0.19 eV from measured ones on average, but the six deeper than 0.1 eV were 0.4 off and the worst 1.7."}, "notes": ["Charges from +1 to −1 were calculated, in a supercell of 68 atoms whose images lie 8.6 Å apart. There, at one mean-value k-point, away from Γ, VASP relaxed twelve defect structures with PBEsol, and then, with r²SCAN, the best at each charge that the defect held. A relaxation stops, often at its first step in the second functional, once it is predicted to gain under 4 meV more in the first or 8 meV in the second, and that gain is counted. One that runs out of steps may have up to 50 meV left. The size correction (after Kumagai and Oba) uses a static permittivity of 7.4 to 9.9 by axis. Of two sites it is on the one that is lowest at a charge of +1, by 0.11 eV in PBEsol. Its other charges were started only there, and on another site its levels may differ.", "Only the nearest neighbours are listed, so longer bonds may be left out.", "The remaining notes are on the crystal's structure and ground state.", "The gap in r²SCAN is typically 20 to 30% too narrow, by our tests."], "caution": "Some of these results are doubtful; see the notes after them.", "values": {"host_band_gap_eV": 6.31, "stable_charges": [1, 0, -1], "transition_levels": [{"charges": "+1/0", "above_valence_band_eV": 6.23, "below_conduction_band_eV": 0.07, "kind": "shallow donor"}, {"charges": "0/-1", "above_valence_band_eV": 6.31, "below_conduction_band_eV": 0.0}]}, "structure": {"cell": {"a": 8.611, "b": 10.914, "c": 9.969, "beta": 107.69}, "sites": [["Na", "4e", -0.0002, 0.2321, 0.1277], ["Na", "4e", 0.0687, 0.0281, 0.6434], ["Na", "4e", 0.1596, 0.5039, 0.4828], ["Na", "4e", 0.2132, 0.2502, 0.9294], ["Na", "4e", 0.2435, 0.5539, 0.7904], ["Na", "4e", 0.3824, 0.026, 0.5781], ["Na", "4e", 0.3946, 0.7402, 0.4679], ["Na", "4e", 0.4139, 0.0381, 0.8566], ["Ga", "4e", 0.1927, 0.7158, 0.154], ["Ga", "4e", 0.4068, 0.2026, 0.226], ["O", "4e", 0.0446, 0.6526, 0.6073], ["O", "4e", 0.1729, 0.616, 0.9976], ["O", "4e", 0.1784, 0.6184, 0.3013], ["O", "4e", 0.2503, 0.1757, 0.6834], ["O", "4e", 0.3979, 0.1115, 0.379], ["O", "4e", 0.394, 0.1106, 0.0675], ["O", "4e", 0.3971, 0.7021, 0.7175]], "relaxed_in": "r²SCAN", "starting_structure": "a measured one from the Crystallography Open Database"}, "ground_state": {"method": "r²SCAN", "program": "our DFT code", "energy_above_hull_meV_per_atom": 0, "magnetic_order": "none"}, "notes_on_the_results": {"notes": ["VASP then ran DD-RSH-CAM on three of the defect's structures and on the perfect cell, with the atoms held. Those are the states that were stable in r²SCAN or might become so, and the hybrid hasn't tested any other charge. The valence-band top is the perfect cell's highest level, moved by r²SCAN's step from its k-point to the true top, and the gap of 6.3 eV is DD-RSH-CAM's by our DFT code. DD-RSH-CAM's share of exact exchange falls from 100% at short range to 36% at long range, which is the inverse of the crystal's electronic permittivity, and is half way between at 0.4 Å.", "As the Fermi level rises through the gap, the defect's charge goes from +1 to 0, then −1. (+1/0) is shallow: no deeper state of its electron was found, and a hydrogen-like model with a calculated band mass of 0.39 free-electron masses binds it by roughly 0.075 eV. (0/−1) lies 6.31 eV above the valence-band top and 0.00 eV below the conduction-band bottom.", "Counting from the valence-band top, the study from r²SCAN's energies, in HSE06's gap of 4.0 eV, has (+1/0) shallow, about 0.075 eV from the conduction-band bottom by a hydrogen-like model.", "At a charge of +1, it has 4 O at 1.64 to 1.69 Å, where Ga had 4 O at 1.84 to 1.92 Å. At a charge of −1, it has 4 O at 1.65 Å, where Ga had 4 O at 1.84 to 1.92 Å, and one Ga atom has moved 0.9 Å away from the defect's site.", "In DD-RSH-CAM some of the charge is in a band at a charge of 0, so that state is left out.", "At a charge of −1 the extra electrons spread widely from each of the search's usual starting structures that settled in PBEsol, whose conduction band lies too low. So four distorted starting structures were relaxed again at a k-point where that band lies 1.05 eV higher. The lowest structure that kept those electrons localised was relaxed in r²SCAN at the usual k-point, and kept them there too.", "These further numbers aren't settled. A state at a charge of 0 isn't counted, since some of the charge is in a band. If it is counted, then by DD-RSH-CAM's own states, at +1, 0 and −1, (+1/0) lies 0.25 eV below the conduction-band bottom. The energy of so spread an electron depends on the cell. At its one k-point, the perfect crystal's lowest empty level lies 0.65 eV above the conduction-band bottom, and the electron gains up to 0.66 eV by exchange with itself.", "A shallow level's depth isn't the hybrid's own, since the model takes its mass and permittivity from the study in r²SCAN. The level (0/−1) lies so near the conduction-band bottom that the charge −1 may not be stable. In our tests on nine oxides of Zn, Cd or main-group metals, DD-RSH-CAM's gap was always wider than the measured one, by 0.7 eV on average. So this gap may be too wide, and levels may lie nearer one edge or both than is given."]}, "run_times": {"this_property": ["Our DFT code, r²SCAN DFPT permittivity and Born charges with their ground state (68 atoms, 12 k-points, further k-points of its own for the field's response): 2.3 min on 16 vCPUs (Intel Xeon).", "Our DFT code, RPA@r²SCAN dielectric matrix at one q-point with its ground state (68 atoms, 1 k-point, 3,723 empty bands, 100 eV screening cutoff): 5.5 min on 16 vCPUs (Intel Xeon).", "Our DFT code, DD-RSH-CAM single point (68 atoms, 12 k-points): 9.1 min on 32 vCPUs (Intel Xeon).", "Our DFT code, DD-RSH-CAM's screened stand-in single point with band energies (68 atoms, 12 k-points, bands at 1 k-point): 5.2 min on 32 vCPUs (Intel Xeon).", "Our DFT code, r²SCAN single point (68 atoms, 12 k-points): 8 s on 16 vCPUs (AMD EPYC).", "Our DFT code, HSE06 single point with band energies (68 atoms, 12 k-points, bands at 1 k-point): 4.1 min on 32 vCPUs (AMD EPYC).", "Our DFT code, r²SCAN single point with band energies (68 atoms, 24 k-points, bands at 4 k-points): 17 s on 16 vCPUs (AMD EPYC).", "Our DFT code, r²SCAN DFPT Γ-point phonons, permittivity and Born charges with their ground state (68 atoms, 12 k-points, further k-points of its own for the field's response): 6.3 min on 16 vCPUs (AMD EPYC).", "pydefect, finite-size charge corrections, 14 runs: 1 to 3 s each on 4 vCPUs, summing to 25 s.", "Its runs, timed or not, include those on the perfect crystal, and the semilocal search for the defect's structures."]}}